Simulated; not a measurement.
{"formula": "Ag2NiCoF7", "space_group": "Imma", "property": "Bader charges", "method": {"name": "r²SCAN+U (U = 2.4 eV on Ni and 2.3 eV on Co), with Bader's analysis of the density", "program": "our DFT code", "known_error": "In our tests on over 100 crystals, our DFT code's and VASP's mean charges of an element differed by 0.01 e in the median, and by about 0.3 e at most, in perchlorates, where our DFT code's match a calculation with all the electrons."}, "notes": ["A Bader charge is not an oxidation state: in a salt it's usually smaller, and in an alloy it also counts how the atoms share the space.", "Our own script averages the atoms' charges, and gives any maximum of the density on a bond between two like atoms of a non-metal or metalloid to those atoms.", "The remaining notes are on the crystal's structure and ground state.", "In our tests on five chlorides and bromides, the gap in r²SCAN with a U was up to 1.5 eV too narrow. We have tested no fluoride, whose gap may be several eV too narrow.", "r²SCAN+U can choose the wrong magnetic order, or give one to a crystal that really has none."], "values": {"mean_charges_e": {"Ag": 0.85, "Ni": 1.52, "Co": 1.95, "F": -0.74}, "mean_basin_volumes_Å3": {"Ag": 18.9, "Ni": 8.5, "Co": 7.4, "F": 12.6}}, "structure": {"cell": {"a": 7.311, "b": 10.306, "c": 7.546}, "sites": [["Ag", "4a", 0, 0, 0], ["Ag", "4c", 0.25, 0.25, 0.25], ["Ni", "4d", 0.25, 0.25, 0.75], ["Co", "4b", 0, 0, 0.5], ["F", "4e", 0, 0.25, 0.8502], ["F", "8h", 0, 0.0925, 0.2773], ["F", "16j", 0.194, 0.1158, 0.5674]], "relaxed_in": "r²SCAN+U (U = 2.4 eV on Ni and 2.3 eV on Co)", "starting_structure": "a guess, made by putting other elements into another crystal's structure, and relaxing or resizing it with learned potentials"}, "ground_state": {"method": "r²SCAN+U", "program": "our DFT code", "energy_above_hull_meV_per_atom": 0, "magnetic_order": "ferrimagnetic"}, "run_times": {"this_property": ["Our DFT code, r²SCAN+U single point with Bader charges (22 atoms, 5×5×5 k-mesh, spin-polarised): 3.0 min on 16 vCPUs (Intel Xeon)."]}}